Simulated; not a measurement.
{"formula": "CeMgNi2As2", "space_group": "P-3m1", "property": "plasma frequency and Fermi velocity", "method": {"name": "r²SCAN", "program": "The DFT code and BoltzTraP2 26.3.1", "known_error": "In our tests on 28 metals, its plasma frequencies missed the measured ones by 13% in the median and were mostly too high, most of all in the magnets Fe and FeSn, at 1.7 and 2.6 times the measured."}, "notes": ["BoltzTraP2 interpolated the bands from 750 irreducible k-points. The sums over the Fermi surface are at 300 K, without spin–orbit coupling, averaged over magnetic domains. The plasma frequency is Drude's, unscreened. All electrons are taken to have one mean free path λ, which isn't calculated. Correlations that make electrons heavier are left out.", "These are the figures of the magnetic order that is given, and can change much with that order.", "Where Ce's 4f states lie at the Fermi level, their correlation can make the real velocity and plasma frequency far lower.", "The remaining notes are on the crystal's structure and ground state.", "r²SCAN leaves the 4f electron of trivalent Ce at the Fermi level, which can make an insulator a metal. A partly filled 4f shell has several states in r²SCAN, and a calculation can end in one that is up to 0.1 eV per atom above the lowest.", "r²SCAN can give a metal moments that are too large, or that the real one lacks, and can choose the wrong order."], "values": {"plasma_frequency_eV": 2.45, "rms_fermi_velocity_1e5_m_per_s": 2.46, "resistivity_times_mean_free_path_1e-16_ohm_m2": 22.7, "lowest_plasma_frequency_eV": 2.18, "highest_plasma_frequency_eV": 2.57, "resistivity_times_mean_free_path_along_best_axis_1e-16_ohm_m2": 21.5, "resistivity_times_mean_free_path_along_worst_axis_1e-16_ohm_m2": 25.6}, "structure": {"cell": {"a": 4.105, "c": 6.925}, "sites": [["Ce", "1a", 0, 0, 0], ["Mg", "1b", 0, 0, 0.5], ["Ni", "2d", "1/3", "2/3", 0.325], ["As", "2d", "1/3", "2/3", 0.7254]], "relaxed_in": "r²SCAN", "starting_structure": "a calculated one from the Alexandria database"}, "ground_state": {"method": "r²SCAN", "program": "dft", "energy_above_hull_meV_per_atom": 23, "magnetic_order": "antiferromagnetic"}, "notes_on_the_results": {"notes": ["The plasma frequency is 2.57 eV in the ab plane and 2.18 along c, with a root mean square of 2.45. On their own k-mesh, these sums have 0.63 states per eV and atom at the Fermi level.", "The resistivity times λ is 21.5 × 10⁻¹⁶ Ω m² in the ab plane and 25.6 along c, with a harmonic mean of 22.7."]}, "run_times": {"this_property": ["r²SCAN single point with band energies, 6 runs (12 atoms, 504 k-points, spin-polarised): from 18 s (bands at 105 k-points) to 78 s (bands at 375 k-points) on 16 vCPUs, summing to 5.0 min.", "BoltzTraP2, band interpolation and Boltzmann transport, 3 runs (12 atoms, 18 bands): from 3 s (105 irreducible k-points) to 5 s (750 irreducible k-points) on 4 vCPUs (AMD EPYC), summing to 11 s.", "Together these used 80 vCPU-minutes."]}}